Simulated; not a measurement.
{"formula": "Sc6NiPd5", "space_group": "Immm", "property": "optical response and colour of a metal", "method": {"name": "r²SCAN", "program": "dft", "known_error": "In our tests on 21 metals, its reflectance near 633 nm missed the measured one by 4 percentage points in the median, but by 19 to 28 in copper, TiN and AuAl₂, and in an earlier test by 38 in VN."}, "notes": ["The spectrum is that of independent particles, without local fields or spin–orbit coupling. The free electrons' damping isn't calculated, but taken as 0.1 eV. The transitions between bands are smeared by 0.1 eV, and their lifetimes, which would smooth peaks and dips, are left out.", "A reflectance is a flat surface's at normal incidence, and the colour is that of its mirror reflection in daylight. They and ε are means over polarisations. The film is free-standing and has that mean ε, and the sunlight is AM1.5G. The sphere is far smaller than the wavelength, and a value for a range is a mean over photon energy. The dip is the lowest clear local minimum from 390 to 750 nm, and its place is only rough.", "The lowest plasmon is taken as the first energy at which ε₁ rises through zero with an ε₂ under 2, or under 5 if that zero is sharp. The strongest peak of energy loss can lie far higher. Over 8 eV ε₁ often grazes zero, so the plasmon can be many eV wide, and another zero could have counted. Its energy hasn't been tested against measurement."], "values": {"unscreened_plasma_energy_of_free_electrons_eV": 6.15, "least_unscreened_plasma_energy_over_polarisations_eV": 5.94, "polarisation_of_plasmon_and_onset": "none, as they are those of the mean ε", "lowest_plasmon_eV": 10.97, "interband_onset_eV": null, "reflectance_percent": {"450 nm": 24, "550 nm": 43, "633 nm": 51, "650 nm": 54}, "permittivity_at_633_nm": {"ε1": -3.6, "ε2": 6.7}, "dip_in_reflectance": {"wavelength_nm": 430, "reflectance_percent": 24}, "interband_ε2": {"0.5 eV": 7.7, "0.75 eV": 9.6, "1 eV": 16, "1.25 eV": 9.1, "1.5 eV": 5.9, "2 eV": 6.3, "3 eV": 5.2, "5 eV": 14}, "plasmonic_quality_−ε1/ε2_at_633_nm": 0.54, "colour_CIELAB": {"L*": 71, "a*": 0, "b*": 23, "C*": 23}, "sunlight_absorbed_by_an_opaque_piece_percent": 38, "daylight_through_a_10_nm_film_percent": 52, "width_of_hyperbolic_range_eV": 0.0, "absorption_of_a_small_sphere_in_water_um2_per_um3": {"400 to 700 nm": 29, "700 to 1350 nm": 7.3}, "mean_interband_ε2_from_800_to_2500_nm": 10}, "structure": {"cell": {"a": 4.626, "b": 6.552, "c": 13.864}, "sites": [["Sc", "4g", 0, 0.2433, 0], ["Sc", "8l", 0, 0.2535, 0.3366], ["Ni", "2b", 0, 0.5, 0.5], ["Pd", "2c", 0.5, 0.5, 0], ["Pd", "4i", 0, 0, 0.1679], ["Pd", "4j", 0.5, 0, 0.3323]], "relaxed_in": "r²SCAN", "starting_structure": "a calculated one from the Alexandria database"}, "ground_state": {"method": "r²SCAN", "program": "dft", "energy_above_hull_meV_per_atom": 5, "magnetic_order": "none"}, "notes_on_the_results": {"notes": ["The free electrons' plasma energy is 6.15 eV (6.3 along a, 6.2 along b and 5.9 along c). The mean ε₁ first rises through zero at 2.52 eV, but with an ε₂ of 5.1 that is too damped to count as a plasmon. The lowest zero that is sharp, or has little loss, is the plasmon at 10.97 eV.", "Up to 8 eV, the mean ε₂ of the transitions between bands has local peaks of 16 at 1.0 eV and 15 at 4.8 eV. It is already over 1 at 0.3 eV, the lowest energy that is looked at, so no onset is given. A clear window, in which it stays under 1 just above the plasmon, is looked for only where the plasmon lies under 5 eV.", "At 633 nm, depending on the polarisation, it reflects 52% along a, 48% along b and 52% along c, a contrast of 4 points.", "Between 0.5 and 5 eV, a small sphere of it in water absorbs with its most prominent peak at 2.41 eV, where its cross-section for each volume is 39 μm² per μm³ and ε is −0.90 + 5.4i for the polarisation that absorbs most. The sphere's plasmon needs ε₁ near −3.5 and a small ε₂.", "From 2.50 eV to 2.56 eV, ε₁ is negative for one polarisation and positive for another. But to count as hyperbolic it has to be larger in size than ε₂ in both, and no such range is 0.05 eV wide. Within that stretch it comes nearest at 2.53 eV, where ε is 0.26 + 4.9i along a, −0.33 + 5.3i along b and 0.40 + 4.9i along c."]}, "run_times": {"this_property": ["r²SCAN single point with independent-particle optics (12 atoms, 320 k-points, 160-point k-mesh for the optics, 213 bands, k·p interpolation between the k-points): 3.4 min on 4 vCPUs (AMD EPYC)."]}}